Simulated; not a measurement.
{"formula": "SrLa2Fe2O7", "space_group": "I4/mmm", "property": "relaxed structure and formation energy", "method": {"name": "r²SCAN+U (U = 2.5 eV on Fe)", "program": "dft", "known_error": "On oxides and halides with a U in our tests, it missed measured formation enthalpies by 0.03 eV per atom and volumes by 1% on average. Its competing phases and elements may have used any of our builds. Put on one zero, their energies agreed within 0.13 meV per atom in nine of ten, but about one magnetic run in fifty ended in another state."}, "notes": ["A learned potential took the relaxation's first steps, and DFT finished it. No distortion of lower symmetry was looked for, except any that an order of spins or orbitals brings, so the crystal may be unstable against one.", "The hull is built from a list of measured and predicted phases of these elements, in the same method. Most of those were relaxed by a learned potential and then loosely by DFT, which in a few left the potential's cell as it was.", "The energies of the metals with a U, and of O₂, F₂ and Cl₂, each have a shift that is fitted to measured formation enthalpies.", "A label such as O1 counts that element's sites, in the structure's order.", "The formation energy is relative to fcc Sr (ferromagnetic in r²SCAN, unlike the real metal; the moments lower that metal by about 8 meV per Sr atom), double hcp La, Fe's fitted energy and O₂'s fitted energy.", "Its gap is called direct or indirect in the zone of the magnetic cell, which is twice as large as the crystal's primitive cell and folds its bands.", "In our tests on oxides, the gap in r²SCAN with a U missed measured ones by 0.5 eV on average, and was about as often too wide as too narrow.", "r²SCAN+U can choose the wrong magnetic order, or give one to a crystal that really has none."], "structure": {"cell": {"a": 3.899, "c": 20.693}, "sites": [["Sr", "2a", 0, 0, 0], ["La", "4e", 0, 0, 0.1814], ["Fe", "4e", 0, 0, 0.4065], ["O", "2b", 0, 0, 0.5], ["O", "4e", 0, 0, 0.2948], ["O", "8g", 0, 0.5, 0.1029]], "relaxed_in": "r²SCAN+U (U = 2.5 eV on Fe)", "before_relaxation": {"source": "a guess, made by putting other elements into a known structure and scaling its cell", "space_group": "I4/mmm", "cell": {"a": 3.939, "c": 20.438}, "sites": [["Sr", "2a", 0, 0, 0], ["La", "4e", 0, 0, 0.1823], ["Fe", "4e", 0, 0, 0.4024], ["O", "2b", 0, 0, 0.5], ["O", "4e", 0, 0, 0.2941], ["O", "8g", 0, 0.5, 0.107]]}}, "values": {"formation_energy_eV_per_atom": -2.889, "energy_above_hull_meV_per_atom": 5, "band_gap_eV": 2.74, "gap_is_direct": false, "least_direct_gap_eV": 2.83, "density_g_per_cm3": 6.22, "volume_Å3_per_atom": 13.1, "magnetic_order": "antiferromagnetic", "kind_of_order_is_decided_in_this_method": true, "net_moment_μB_per_formula_unit": 0.0, "dimensions_of_bonding": 3, "is_polar": false, "nearest_neighbours_Å": {"Fe–O": 1.94, "La–O": 2.35, "Sr–O": 2.76}, "neighbours": {"Sr": "12 O (4 at 2.76 and 8 at 2.89 Å) [SrO₁₂ cuboctahedron]", "La": "9 O (1 at 2.35, 4 at 2.54 and 4 at 2.80 Å)", "Fe": "6 O (1 at 1.94, 4 at 1.96 and 1 at 2.31 Å) [FeO₆ octahedron, uneven bonds, angles 84 to 96°]", "O1": "2 Fe at 1.94 Å (180° apart) and 4 Sr at 2.76 Å", "O2": "1 Fe at 2.31 Å and 5 La (1 at 2.35 and 4 at 2.80 Å)", "O3": "2 Fe at 1.96 Å (169° apart), 2 La at 2.54 Å and 2 Sr at 2.89 Å"}, "shortest_distances_of_other_pairs_Å": {"La–Fe": 3.3, "Sr–Fe": 3.37, "Sr–La": 3.75, "Fe–Fe": 3.87, "Sr–Sr": 3.9, "La–La": 3.9}, "lowest_mixture_of_other_formulas": [{"formula": "SrLaFeO4", "space_group": "P4/nmm", "share_of_atoms": 0.583, "formation_energy_eV_per_atom": -2.927, "structure_is_from": "our own calculations"}, {"formula": "LaFeO3", "space_group": "Pnma", "share_of_atoms": 0.417, "formation_energy_eV_per_atom": -2.848, "structure_is_from": "the Materials Project"}], "energy_above_that_mixture_meV_per_atom": 5}, "notes_on_the_results": {"notes": ["Through its 12 O, Sr shares faces with 4 Sr, 2 La and 8 Fe, and corners with 4 Sr and 8 La. Through its 9 O, La shares faces with 1 Sr, 4 La and 4 Fe, edges with 4 La, and corners with 4 Sr, 4 La and 1 Fe. Through its 6 O, Fe shares faces with 4 Sr and 4 La, and corners with 1 La and 5 Fe (Fe–O–Fe 169 to 180°).", "Another structure of this formula, one from the Materials Project in space group I4mm, lies 26 meV per atom above the crystal.", "Occupations of the d shells' natural orbitals, out of 1 for each spin, with U = 2.5 eV on Fe: Fe, majority 1.00 × 3, 0.99, 0.98 and minority 0.29, 0.26, 0.11 × 3."]}, "run_times": {"relaxation_and_ground_state": ["The learned potential PET-OMat, first guess at the structure, which DFT may not use (12 atoms): 11 s on 4 vCPUs (AMD EPYC).", "r²SCAN+U single point, 11 runs (spin-polarised): from 8 s (12 atoms, 64 k-points) to 23 s (12 atoms, 392 k-points) on 4 vCPUs (AMD EPYC), summing to 2.6 min.", "r²SCAN+U single point, 5 runs (24 atoms, spin-polarised): from 10 s (64 k-points, light settings) to 17 s (128 k-points) on 16 vCPUs (AMD EPYC), summing to 60 s.", "r²SCAN+U search for the lowest filling of the orbitals (12 atoms, 25 k-points, spin-polarised, light settings): 20 s on 4 vCPUs (AMD EPYC).", "r²SCAN+U relaxation, 2 runs (spin-polarised): 14 s (12 atoms, 128 k-points, 6 steps) and 20 s (24 atoms, 32 k-points, 7 steps) on 16 vCPUs (AMD EPYC).", "r²SCAN+U single point (12 atoms, 100 k-points, light settings): 9 s on 4 vCPUs (AMD EPYC).", "r²SCAN+U single point with band energies, 3 runs (24 atoms, 128 k-points, spin-polarised): from 21 s (bands at 15 k-points) to 26 s (bands at 57 k-points) on 16 vCPUs (AMD EPYC), summing to 70 s.", "Together these used 57 vCPU-minutes."]}}